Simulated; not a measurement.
{"formula": "LiBiMnF6", "space_group": "P-31c", "property": "magnetic ground state among collinear orders", "method": {"name": "r²SCAN+U (U = 1.7 eV on Mn)", "program": "dft", "known_error": "On oxides and halides with a U in our tests, it told rightly whether a magnet has a net moment or is an antiferromagnet in 158 of 184, missed measured ordered moments by 0.3 μB on average, and gave an order to 10 of 11 that really have none. Its competing phases and elements may have used any of our builds. Put on one zero, their energies agreed within 0.13 meV per atom in nine of ten, but about one magnetic run in fifty ended in another state."}, "notes": ["The moments are spins alone, and a site's is that within a sphere whose radius is about 0.4 of its atom's shortest bond.", "The values with spin–orbit coupling rest on a further run, with no atom moved and the spins started along c. All the others leave it out.", "In our tests on five chlorides and bromides, the gap in r²SCAN with a U was up to 1.5 eV too narrow. We have tested no fluoride, whose gap may be several eV too narrow.", "With spin–orbit coupling a gap in r²SCAN+U is usually too narrow, so it needn't be nearer the real one than the gap without."], "caution": "Some of these results are doubtful; see the notes after them.", "values": {"magnetic_order": "antiferromagnetic", "kind_of_order_is_decided_in_this_method": false, "net_moment_μB_per_formula_unit": 0.0, "site_moments_μB": {"Mn": [4.25, -4.25]}, "with_spin_orbit": {"sizes_of_spin_moments_μB": {"Mn": 4.25}}, "without_it_on_the_same_k_points": {"sizes_of_spin_moments_μB": {"Mn": 4.25}}, "list_of_orders": [{"order": "spins opposed in 2/3 of the Mn–Mn pairs at 5.29 Å and 1/3 at 5.85 Å", "energy_meV_per_magnetic_atom": -0.5}, {"order": "the ground state's order (spins opposed in none of the Mn–Mn pairs at 5.29 Å and all at 5.85 Å)", "energy_meV_per_magnetic_atom": -0.3}, {"order": "spins opposed in none of the Mn–Mn pairs at 5.29 Å and half at 5.85 Å", "energy_meV_per_magnetic_atom": -0.2}, {"order": "spins opposed in 2/3 of the Mn–Mn pairs at 5.29 Å and half at 5.85 Å", "energy_meV_per_magnetic_atom": -0.2}, {"order": "parallel spins", "energy_meV_per_magnetic_atom": 0}]}, "structure": {"cell": {"a": 5.292, "c": 9.973}, "sites": [["Li", "2c", "1/3", "2/3", 0.25], ["Bi", "2b", 0, 0, 0], ["Mn", "2d", "2/3", "1/3", 0.25], ["F", "12i", 0.011, 0.3532, 0.1358]], "relaxed_in": "r²SCAN+U (U = 1.7 eV on Mn)", "starting_structure": "a calculated one from the Alexandria database"}, "ground_state": {"method": "r²SCAN+U", "program": "dft", "energy_above_hull_meV_per_atom": 33}, "notes_on_the_results": {"notes": ["By their coarse meshes of k-points, the list's energies can be several meV off.", "The lowest orders that were compared lie within 1 meV per magnetic atom of each other, so in this method the crystal would order only below about 10 K, if at all, unless other pairs of spins couple more strongly.", "The magnetic order is undecided, since the lowest states are too close to rank with confidence. One of them has a net moment of 5.0 μB per formula unit, and the values are for another. Spins are parallel out to 5.29 Å, and opposed in all of the Mn–Mn pairs at 5.85 Å and in all at 7.89 Å. The spins form alternating (001) layers, 5.0 Å apart.", "This is the lowest state found from six collinear starts. The list's distances and energies, per Mn, are from rougher runs with fewer k-points, on the structure relaxed from parallel spins. With the full k-points, and relaxed only where that promised a gain, this state lies 0.3 meV per Mn below parallel spins. Relaxing this order promised next to no gain, so its structure is the one to which the parallel start relaxed. The order that is lowest in the list has no final run to set against this one, so the pattern of the opposed spins is in doubt. The gap depends on the order: in r²SCAN+U and on the same k-points, another state, with a net moment of 5.0 μB per formula unit, has a gap that is 0.25 eV narrower. The list leaves out further states, from +0.2 up."]}}